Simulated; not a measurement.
{"formula": "SrMg5Si2", "space_group": "Immm", "property": "plasma frequency and Fermi velocity", "method": {"name": "r²SCAN", "program": "The DFT code and BoltzTraP2 26.3.1", "known_error": "In our tests on 28 metals, its plasma frequencies missed the measured ones by 13% in the median and were mostly too high, most of all in the magnets Fe and FeSn, at 1.7 and 2.6 times the measured."}, "notes": ["BoltzTraP2 interpolated the bands from 524 irreducible k-points. The sums over the Fermi surface are at 300 K, without spin–orbit coupling. The plasma frequency is Drude's, unscreened. All electrons are taken to have one mean free path λ, which isn't calculated. Correlations that make electrons heavier are left out."], "structure": {"cell": {"a": 4.294, "b": 8.056, "c": 10.645}, "sites": [["Sr", "2a", 0, 0, 0], ["Mg", "2d", 0.5, 0, 0.5], ["Mg", "8l", 0, 0.1843, 0.3475], ["Si", "4j", 0.5, 0, 0.2437]], "relaxed_in": "r²SCAN", "starting_structure": "a calculated one from the Alexandria database"}, "values": {"plasma_frequency_eV": 2.41, "rms_fermi_velocity_1e5_m_per_s": 4.2, "resistivity_times_mean_free_path_1e-16_ohm_m2": 38.9, "lowest_plasma_frequency_eV": 2.07, "highest_plasma_frequency_eV": 2.64, "resistivity_times_mean_free_path_along_best_axis_1e-16_ohm_m2": 33.5, "resistivity_times_mean_free_path_along_worst_axis_1e-16_ohm_m2": 56.2}, "ground_state": {"method": "r²SCAN", "program": "dft", "energy_above_hull_meV_per_atom": 37, "magnetic_order": "none"}, "notes_on_the_results": {"notes": ["The plasma frequency is 2.64 eV along b, 2.48 along c and 2.07 along a, with a root mean square of 2.41. On their own k-mesh, these sums have 0.29 states per eV and atom at the Fermi level.", "The resistivity times λ is 33.5 × 10⁻¹⁶ Ω m² along c, 33.8 along b and 56.2 along a, with a harmonic mean of 38.9."]}, "run_times": {"this_property": ["r²SCAN single point with band energies (8 atoms, 288 k-points, bands at 78 k-points): 15 s on 4 vCPUs (AMD EPYC).", "r²SCAN single point with band energies, 4 runs (8 atoms, 288 k-points): from 9 s (bands at 192 k-points) to 12 s (bands at 320 k-points) on 16 vCPUs (AMD EPYC), summing to 43 s.", "BoltzTraP2, band interpolation and Boltzmann transport, 3 runs (8 atoms, 4 bands): from 3 s (524 irreducible k-points) to 4 s (192 irreducible k-points) on 4 vCPUs, summing to 11 s.", "Together these used 13 vCPU-minutes."]}}